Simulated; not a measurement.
{"formula": "Li3Tl3PtO8", "space_group": "R-3m", "property": "electric field gradients and quadrupole couplings", "method": {"name": "r²SCAN", "program": "dft", "known_error": "In our tests on 74 crystals, 83 quadrupole couplings of various elements lay typically 10% from the measured ones, and within 25% four times in five, though small ones can be far off."}, "notes": ["The gradients are for atoms at rest. Vzz is the tensor's principal value of largest size. A coupling is the size of eQVzz/h, for the isotope's tabulated quadrupole moment Q (Stone, IAEA, INDC(NDS)-0833, 2021). A site's number counts its element's sites in the structure's order.", "Spin–orbit coupling is left out, which can move the gradients at and beside Tl and Pt. In our tests it moved some heavy elements' by next to nothing, and Bi's in Bi₂Se₃ by over half.", "We haven't compared a gradient at Tl with measurement, so the known error doesn't cover it.", "The remaining notes are on the crystal's structure and ground state.", "In our tests on compounds of Rh, Ir, Pd, Pt or Au with oxygen or a halogen, the gap in r²SCAN was typically 30 to 50% narrower than HSE06's, which may itself be too wide.", "With spin–orbit coupling a gap in r²SCAN is usually too narrow, so it needn't be nearer the real one than the gap without."], "caution": "Some of these results are doubtful; see the notes after them.", "structure": {"cell": {"a": 6.588, "c": 14.749}, "sites": [["Li", "9d", 0.5, 0, 0.5], ["Tl", "9e", 0.5, 0, 0], ["Pt", "3a", 0, 0, 0], ["O", "6c", 0, 0, 0.2491], ["O", "18h", 0.146, 0.854, 0.0762]], "relaxed_in": "r²SCAN", "starting_structure": "a guess, made by putting other elements into a known structure and scaling its cell"}, "values": {"sites": {"Li": {"Vzz_1e21_V_per_m2": 0.111, "asymmetry": 0.93, "Vzz_axis": "at 63° to its shortest bond (to O)", "isotope": "7Li", "quadrupole_coupling_size_MHz": 0.108, "highest_NQR_line_MHz": 0.061}, "Tl": {"Vzz_1e21_V_per_m2": 21.7, "asymmetry": 0.02}, "Pt": {"Vzz_1e21_V_per_m2": null}, "O1": {"Vzz_1e21_V_per_m2": -2.3, "asymmetry": 0.0, "isotope": "17O", "quadrupole_coupling_size_MHz": 1.42, "highest_NQR_line_MHz": 0.427}, "O2": {"Vzz_1e21_V_per_m2": 7.35, "asymmetry": 0.38, "isotope": "17O", "quadrupole_coupling_size_MHz": 4.55, "highest_NQR_line_MHz": 1.33}}}, "ground_state": {"method": "r²SCAN", "program": "dft", "energy_above_hull_meV_per_atom": 32, "magnetic_order": "none"}, "notes_on_the_results": {"notes": ["In 10²¹ V/m², Vzz comes out as −1.21 (asymmetry 0.00) at Pt. That isn't given as a value, since it's what is left of large parts that cancel, on which our codes have disagreed.", "Where the asymmetry is near 1, Vzz's sign and axis say little."]}, "run_times": {"this_property": ["r²SCAN single point with electric field gradients (15 atoms, 6×6×6 k-mesh): 19 s on 4 vCPUs (Intel Xeon)."]}}